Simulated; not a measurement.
{"formula": "Y6Co2Pd", "space_group": "Immm", "property": "relaxed structure and formation energy", "method": {"name": "r²SCAN", "program": "dft", "known_error": "On magnetic metals in our tests, it missed measured formation enthalpies by 0.08 eV per atom and volumes by 2% on average. Its competing phases and elements may have used any of our builds. Put on one zero, their energies agreed within 0.13 meV per atom in nine of ten, but about one magnetic run in fifty ended in another state."}, "notes": ["A learned potential took the relaxation's first steps, and DFT finished it. No distortion of lower symmetry was looked for, except any that an order of spins or orbitals brings, so the crystal may be unstable against one.", "The hull is built from a list of measured and predicted phases of these elements, in the same method. Most of those were relaxed by a learned potential and then loosely by DFT, which in a few left the potential's cell as it was.", "In our tests the cohesive energies of 22 transition metals missed by 0.4 eV per atom on average, and a compound carries its elements' errors in proportion.", "The states at the Fermi level are averaged over about 0.1 eV.", "A label such as Y1 counts that element's sites, in the structure's order.", "The formation energy is relative to hcp Y (ferromagnetic in r²SCAN, unlike the real metal; the moments lower that metal by about 40 meV per Y atom), ferromagnetic fcc Co (lower in r²SCAN than its usual form) and fcc Pd (ferromagnetic in r²SCAN, unlike the real metal; the moments lower that metal by about 10 meV per Pd atom).", "Our list of phases has no other structure of this formula, so none was compared.", "r²SCAN puts the magnetic metals Cr, Fe and Co too low in energy beside many of their compounds, so one that has been made can seem unstable, most of all where that element is among its competing phases. In our tests, the formation energies of CoSb, Co₂P, Zr₂Co, HfCo₂, FeGe, FeSi and Cr₃Si lay about 0.1 to 0.2 eV per atom above measured ones, but those of Pt's alloys with Cr or Fe (CrPt₃, FePt, FePt₃ and Fe₃Pt) lay about as far below.", "r²SCAN can give a metal moments that are too large, or that the real one lacks, and can choose the wrong order."], "caution": "Some of these results are doubtful; see the notes after them.", "values": {"formation_energy_eV_per_atom": -0.221, "energy_above_hull_meV_per_atom": 44, "cohesive_energy_eV_per_atom": 4.47, "band_gap_eV": 0.0, "states_at_fermi_level_per_eV_per_atom": 0.9, "unenhanced_sommerfeld_coefficient_mJ_per_K2_per_mol_of_atoms": 2.12, "density_g_per_cm3": 5.74, "volume_Å3_per_atom": 24.36, "magnetic_order": "ferrimagnetic", "kind_of_order_is_decided_in_this_method": false, "net_moment_μB_per_formula_unit": 0.52, "dimensions_of_bonding": 3, "is_polar": false, "nearest_neighbours_Å": {"Co–Co": 2.13, "Y–Co": 2.73, "Y–Pd": 3.01}, "neighbours": {"Y1": "3 Co (1 at 2.73 and 2 at 2.87 Å), 10 Y at 3.34 to 3.65 Å and 1 Pd at 3.46 Å", "Y2": "2 Co at 2.80 and 3.28 Å, 2 Pd at 3.01 and 3.02 Å and 9 Y at 3.51 to 3.59 Å", "Y3": "3 Co (1 at 2.94 and 2 at 2.95 Å), 2 Pd at 3.06 and 3.77 Å and 9 Y at 3.37 to 3.65 Å", "Co1": "8 Y (2 at 2.80, 4 at 2.87 and 2 at 2.94 Å), 1 Pd at 3.16 Å and 1 Co at 3.20 Å", "Co2": "1 Co at 2.13 Å and 8 Y (2 at 2.73, 4 at 2.95 and 2 at 3.28 Å)", "Pd1": "8 Y (4 at 3.02 and 4 at 3.06 Å) and 2 Co at 3.16 Å", "Pd2": "12 Y (4 at 3.01, 4 at 3.46 and 4 at 3.77 Å) [distorted icosahedron]"}, "lowest_mixture_of_other_formulas": [{"formula": "YCo", "space_group": "R-3m", "share_of_atoms": 0.444, "formation_energy_eV_per_atom": -0.116, "structure_is_from": "the Materials Project"}, {"formula": "Y3Pd", "space_group": "Pnma", "share_of_atoms": 0.444, "formation_energy_eV_per_atom": -0.481, "structure_is_from": "the Materials Project"}, {"formula": "Y", "share_of_atoms": 0.111}], "energy_above_that_mixture_meV_per_atom": 44}, "structure": {"cell": {"a": 9.519, "b": 9.454, "c": 9.746}, "sites": [["Y", "8l", 0, 0.1799, 0.1711], ["Y", "8m", 0.3135, 0, 0.2504], ["Y", "8n", 0.3229, 0.2695, 0], ["Co", "4e", 0.1683, 0, 0], ["Co", "4i", 0, 0, 0.3908], ["Pd", "2b", 0, 0.5, 0.5], ["Pd", "2d", 0.5, 0, 0.5]], "relaxed_in": "r²SCAN", "before_relaxation": {"source": "a calculated one from the Alexandria database", "space_group": "Immm", "cell": {"a": 9.437, "b": 9.445, "c": 9.725}, "sites": [["Y", "8l", 0, 0.185, 0.1739], ["Y", "8m", 0.3098, 0, 0.2424], ["Y", "8n", 0.3207, 0.2757, 0], ["Co", "4e", 0.1645, 0, 0], ["Co", "4i", 0, 0, 0.3863], ["Pd", "2b", 0, 0.5, 0.5], ["Pd", "2d", 0.5, 0, 0.5]]}}, "notes_on_the_results": {"notes": ["The magnetic order is undecided, since the lowest states are too close to rank with confidence."]}, "run_times": {"relaxation_and_ground_state": ["The learned potential PET-OMat, first guess at the structure, which DFT may not use (18 atoms): 9 s on 4 vCPUs (Intel Xeon).", "r²SCAN single point, 2 runs (18 atoms): 45 s (96 k-points, light settings) and 56 s (3×3×3 k-mesh, spin-polarised) on 4 vCPUs (Intel Xeon).", "r²SCAN single point, 20 runs (spin-polarised): from 30 s (18 atoms, 96 k-points, light settings) to 4.2 min (36 atoms, 64 k-points, light settings) on 16 vCPUs (Intel Xeon), summing to 34 min.", "r²SCAN relaxation, 3 runs (spin-polarised): from 78 s (18 atoms, 96 k-points, 5 steps) to 3.1 min (36 atoms, 54 k-points, 6 steps) on 16 vCPUs (Intel Xeon), summing to 7.0 min.", "r²SCAN single point, 3 runs (spin-polarised, light settings): from 2.3 min (36 atoms, 48 k-points) to 3.6 min (18 atoms, 96 k-points) on 16 vCPUs (Intel Xeon), summing to 9.4 min.", "r²SCAN single point with band energies (18 atoms, 6×6×6 k-mesh, bands at 107 k-points, spin-polarised): 2.7 min on 16 vCPUs (Intel Xeon).", "Together these used 14 vCPU-hours."]}}